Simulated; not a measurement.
{"material": "amorphous Ge₄₇Sb₉Se₂₉Te₁₅", "nominal_atomic_percent": {"Ge": 47.0, "Sb": 9.0, "Se": 29.0, "Te": 15.0}, "how_its_cells_were_made": "A learned potential (a NEP) cooled 6 melts of about 100 atoms (starting temperature 1200 K) at 0.7 K/ps, under 0.3 GPa, and another, PET-MAD, annealed them. VASP, in r²SCAN+rVV10 without spin, then relaxed each glass's atoms and volume at 0 K. The melts were cooled under a load, which was chosen to bring six trial glasses near their measured densities. So fast a quench leaves more disorder than a real glass has, and the composition may really crystallise or unmix.", "cells": 6, "density": {"method": "The volume that VASP's r²SCAN+rVV10 gave after the learned potential's quench.", "known_error": "It was about 4% under the measured density in 32 chalcogenide glasses and films.", "g_per_cm3": 5.19}, "thermal_conductivity": {"method": "Calculated by the harmonic theory of Allen and Feldman, in r²SCAN+rVV10 without spin, by our plane-wave PAW DFT code. That relaxed each cell's atoms again at its volume, to 0.003 eV/Å, and found its force constants by perturbation theory, at 300 eV and Γ. They were interpolated to 4×4×4 wavevectors, with the long-ranged forces of the Born charges. Those forces are left out in cells 1, 4 and 5, and the levels there are smeared by 0.05 eV. A mode's diffusivity sums its couplings to the others by the heat flux, and we gave that sum's delta function a Gaussian's standard deviation of 0.38 to 0.4 meV, which is four spacings of the lower half of the modes. The modes have Bose–Einstein statistics, and the structure is frozen at every temperature. Anharmonicity, the long free paths of sound waves, any electrons' heat and a film's interfaces are left out.", "known_error": "It usually reads low, and it failed its check on changes. For about 35 chalcogenide glasses and films at room temperature, it gave a median of about 0.75 of the measured value, and 0.6 to 1.15 for eight in ten. Most bulk selenides read about 0.7, as did Ge₂Sb₂Te₅, the best-measured film, while one laboratory's films and two Te-rich glasses mostly read high. It followed the changes among bulk Ge–Ga–Se glasses, but among like tellurides it did worse than assuming none. Other temperatures are unchecked, and many such glasses soften or crystallise below 600 K.", "numerical_tests": "In tests on about ten chalcogenide cells, another k-point moved the value at 300 K by up to 4%, and the recommended 500 eV by about 1% at most. Leaving out the Born charges' forces lowered it by 2 to 6%. VASP's force constants, with our own sum, gave 7% more in one cell. Twice the atoms moved GeSe₂'s by −1 ± 3%.", "at_300_k_w_per_m_k": 0.188, "its_standard_error_over_the_cells": 0.003, "by_cell_at_300_k_w_per_m_k": {"1": 0.175, "2": 0.185, "3": 0.195, "4": 0.192, "5": 0.19, "6": 0.189}, "thermal_diffusivity_at_300_k_mm2_per_s": 0.132, "by_temperature_w_per_m_k": {"100 K": 0.17, "150 K": 0.18, "200 K": 0.185, "250 K": 0.187, "300 K": 0.188, "400 K": 0.189, "500 K": 0.19, "600 K": 0.19}, "notes_on_the_results": {"cautions": ["Cell 5: Its response to a field was very uneven, or off by over 10% by the program's estimate, so it was run again without the field."]}}, "minimum_thermal_conductivity": {"method": "Cahill and Pohl's formula, for comparison, with the speeds of sound from Voigt's averages of VASP's r²SCAN+rVV10 elastic constants. For those a learned potential proposed how the ions follow a strain.", "known_error": "It reads high. For about 35 chalcogenides, the value at 300 K was a median 1.3 times the measured one, and 1.1 to 2.1 for eight in ten. Such cells' Young's moduli average about 14% under the measured ones, so the speeds are probably a little low.", "longitudinal_and_transverse_speeds_km_per_s": [2.83, 1.56], "at_300_k_w_per_m_k": 0.35, "at_high_temperature_w_per_m_k": 0.36}, "thermodynamics": {"method": "Our harmonic sums over the same r²SCAN+rVV10 modes of our DFT code, at constant volume.", "known_error": "They weren't checked against measurements. They leave out anharmonicity, expansion, the glass transition and the configurational entropy.", "heat_capacity_j_per_g_k": {"100 K": 0.207, "150 K": 0.244, "200 K": 0.26, "250 K": 0.269, "300 K": 0.274, "400 K": 0.279, "500 K": 0.282, "600 K": 0.283}, "vibrational_entropy_at_300_k_j_per_k_and_mole_of_atoms": 41.6, "zero_point_energy_mev_per_atom": 24.8}, "vibrations": {"method": "Our sums over the same harmonic r²SCAN+rVV10 modes and Allen–Feldman diffusivities of our DFT code, with the cells pooled. A participation ratio is 1 where all atoms share a mode's energy equally.", "known_error": "They weren't checked against measurements. In four cells of various glasses, VASP's wavenumbers agreed within about 5 cm⁻¹ (root mean square). So small a cell describes the lowest band poorly, and overstates a localised mode's participation ratio.", "columns": ["per cent of the modes", "their mean diffusivity in mm²/s", "per cent of the conductivity at 300 K", "their mean participation ratio at Γ", "per cent of the infrared intensity at Γ, by the Born charges of cells 2, 3 and 6"], "by_wavenumber_per_cm": {"0 to 20": [1.3, 0.725, 7.2, 0.35, 0.7], "20 to 40": [7.0, 0.356, 19.7, 0.44, 2.5], "40 to 60": [11.6, 0.254, 23.2, 0.46, 3.9], "60 to 80": [13.0, 0.199, 20.3, 0.48, 6.5], "80 to 100": [11.0, 0.14, 12.0, 0.47, 6.6], "100 to 120": [7.0, 0.085, 4.6, 0.33, 5.2], "120 to 140": [5.2, 0.066, 2.6, 0.26, 7.3], "140 to 160": [6.5, 0.055, 2.7, 0.24, 12.7], "160 to 180": [6.7, 0.045, 2.3, 0.21, 12.4], "180 to 200": [6.4, 0.039, 1.8, 0.18, 11.6], "200 to 220": [6.7, 0.032, 1.6, 0.17, 8.9], "220 to 240": [5.9, 0.024, 1.0, 0.14, 8.3], "240 to 260": [5.6, 0.017, 0.7, 0.12, 6.7], "260 to 280": [3.9, 0.01, 0.3, 0.07, 4.1], "280 to 300": [2.0, 0.004, 0.1, 0.05, 2.3], "300 to 320": [0.2, 0.003, 0.0, 0.03, 0.2]}}, "dielectric_response": {"method": "Perturbation theory in r²SCAN+rVV10 by our DFT code, on one shifted k-point, with the ions' part from the harmonic modes at Γ. One soft mode can dominate that part in a cell, so these are medians over cells 2, 3 and 6.", "known_error": "These weren't checked against measurements, and defect levels in a quenched cell's gap can inflate them. In 99 chalcogenide cells the electronic constant was a median 6% above that of a method in VASP, and the static one 9%. In cells 2, 3 and 6, the program warned that the k-points may be too few for this response.", "electronic_dielectric_constant": 17.2, "static_dielectric_constant": 28.2, "mean_born_charges_e": {"Ge": 1.7, "Sb": 1.65, "Se": -2.23, "Te": -1.98}}, "run_times": ["r²SCAN+rVV10 relaxation, perturbation theory and Allen–Feldman sums in our DFT code, 3 runs (99 to 101 atoms): 858 to 925 s each on 16 vCPUs (AMD EPYC).", "r²SCAN+rVV10 relaxation, perturbation theory with a field and Allen–Feldman sums in our DFT code, 4 runs (99 to 101 atoms): 940 to 1,031 s each on 16 vCPUs (AMD EPYC)."]}